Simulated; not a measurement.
{"property": "adsorption energy", "adsorbate": "CO", "adsorbate_name": "carbon monoxide", "adsorbate_formula": "CO", "surface": "bare Re(0001)", "series": ["Adsorption of CO on the close-packed faces of bare metals, changing the metal"], "definition": "The energy of the slab with one adsorbate, less those of the relaxed clean slab and the free adsorbate, so that a negative one means binding. It has no zero-point, thermal or spin–orbit term.", "method": "Plane-wave PAW DFT, with a dipole correction and Gaussian smearing of 0.2 eV, extrapolated to none. r²SCAN+rVV10 relaxed the slabs at a cutoff of 570 eV with a shifted 2×2 mesh, and their energies are single points with a Γ-centred 3×3 mesh. rev-vdW-DF2, vdW-DF2 and RPBE each relaxed the lowest structure and its references again, with no search of its own (so a looser form may be lower in it) and with the slab scaled to its own lattice, at 510 eV (570 for vdW-DF2). The free adsorbate is in a box, at Γ with 0.01 eV of smearing. The DFT code's cutoffs are the middle of a smooth edge, and its single points have its search for lower electronic states. The slab's runs have no spin.", "slab": "The slab was cut from the bulk crystal, with 4 atomic layers. The lowest 2 are held at the bulk's places. Its cell has 64 Re, and one adsorbate on one side, which is 0.95 per nm².", "search": "The learned potential PET-MAD with D3 and another learned potential proposed poses from 208 starts and 24 further moves. DFT took a few steps in 10 trials, and went on to relax 4. The search was for the whole molecule, and didn't look for its reactions, whose products may lie much lower. Starts were put in contact, so a barrier may lie between the gas and a structure here.", "known_errors": "Against 21 measured energies of atoms, CH₃, CO and NO on late transition metals, most at a higher coverage than ours, r²SCAN+rVV10 failed our check. It missed them by 0.55 eV on average (23% of their mean), always binding too strongly, and changes between like cases by 0.14 eV (38%). The other methods' errors in the energies were 20% in rev-vdW-DF2, 8% in vdW-DF2 and 8% in RPBE. For CO and NO alone r²SCAN+rVV10's error was 51%, and it put CO on another site on 4 of 5 metals where it is measured on top. Against the RPA on its own structures, on Cu, Ru, Mo and TiN, r²SCAN+rVV10 bound molecules more strongly by 0.42 eV on average (44%, in 38 cases), and atoms and radicals by 0.45 eV (12%, in 17). rev-vdW-DF2 did so by 21% and 13%. In 70 random cases, two searches that were at least as thorough as this one differed by over 0.05 eV in five (by up to 1.2 eV, or about 50%), and in a sixth only one of them found a minimum with the molecule whole. So a lower structure is missed in a few per cent or more. In 25 cases, 1.3 to 2 times the area moved the energy by 0.02 eV on average (1%), and 0.19 at most. On ten metallic faces two more held layers moved CO's and O's energies by 0.06 eV on average (2%), and by 0.13 at most.", "adsorption_energy_eV": {"r²SCAN+rVV10": -2.16, "rev-vdW-DF2": -2.0, "vdW-DF2": -1.22, "RPBE": -1.54}, "agreement": "The 4 functionals agree on the sign. They span 0.94 eV, or 44% of r²SCAN+rVV10's value.", "log10_of_the_desorption_rate_per_s": {"about": "Only an estimate, which takes the binding energy for the barrier. Its prefactor of 1e15 per second is assumed, and could be off by two or three powers of ten. Each 0.1 eV of error in the energy is about another, and r²SCAN+rVV10 mostly binds too strongly, so the true rate is probably higher, and may lie outside the range. A reaction may come first.", "150 °C": {"r²SCAN+rVV10": -11, "range_over_the_functionals": [-11, 0]}, "300 °C": {"r²SCAN+rVV10": -4, "range_over_the_functionals": [-4, 4]}}, "in_r²SCAN+rVV10": {"geometry": {"about": "A bond here is a distance within 0.4 Å of the sum of two covalent radii, or 0.3 Å with H.", "binding": "Its C is bonded to 3 Re of the surface, in a hollow with no atom of the next layer beneath it.", "bonds_to_the_surface": {"adsorbate C to surface Re": {"ang": [2.16, 2.16, 2.17], "bond_index_ICOBI": [0.49, 0.49, 0.47]}}, "height_of_its_lowest_C_over_the_outermost_Re_ang": 1.49, "its_most_changed_bonds_free_and_adsorbed_ang": {"C–O": [[1.126, 1.19]]}, "largest_move_in_the_slab_but_for_H_ang": {"Re": 0.08}, "shortest_distance_to_its_periodic_images_ang": 11.01}, "parts_of_the_energy_eV": {"straining_the_slab": 0.11, "straining_the_adsorbate": 0.22, "joining_the_two_in_those_shapes": -2.49}, "rVV10's_term_within_the_whole_eV": -0.19, "bader_charges_e": {"net_on_the_adsorbate's_atoms": -0.67, "at_its_closest_bonds_before_and_after": {"adsorbate C": [1.21, 0.42], "surface Re": [-0.08, 0.09]}}, "dipole_of_the_free_adsorbate_debye": 0.18, "work_function_clean_and_covered_eV": [5.11, 5.38], "d_band_centre_of_the_clean_site_from_the_fermi_level_eV": {"Re": -0.39}, "vibrations": {"about": "Harmonic and unscaled. The slab is fixed. Modes against the surface are rough, and those under 100 cm⁻¹ aren't listed.", "free_per_cm": [2196], "adsorbed_per_cm": [1714, 342, 209, 205, 134, 131], "change_of_zero_point_energy_on_adsorption_eV": 0.03}, "other_relaxed_structures": [{"binding": "Its C is bonded to 1 Re of the surface.", "closest_bonds": ["adsorbate C to surface Re, 1.97 Å"], "energy_from_the_same_zero_eV": -2.12}], "structure": {"about": "In Å, from the slab's nearest atom, with z along the outward normal.", "cell_ang": [[11.006, 0.0, 0.0], [-5.503, 9.532, 0.0], [0.0, 0.0, 24.0]], "adsorbate": ["C -1.39 -0.81 1.43", "O -1.40 -0.81 2.62"], "nearest_atoms_of_the_slab": ["Re 0.00 0.00 0.00", "Re -1.40 -2.43 0.00", "Re -2.81 0.00 0.00", "Re 1.36 -2.41 -0.08", "Re -1.40 2.38 -0.08", "Re -4.17 -2.41 -0.08", "Re -0.03 -1.60 -2.12", "Re -1.41 0.78 -2.12", "Re -2.78 -1.60 -2.12", "Re 2.72 -0.02 -0.07"]}}, "as_the_other_functionals_relaxed_it": {"rev-vdW-DF2": {"lattice_longer_by_percent": 0.5, "bond_from_its_C_to_Re_ang": 2.16}, "vdW-DF2": {"lattice_longer_by_percent": 3.0, "bond_from_its_C_to_Re_ang": 2.2}, "RPBE": {"lattice_longer_by_percent": 1.2, "bond_from_its_C_to_Re_ang": 2.18}}, "orbital_levels_from_the_vacuum_eV": {"about": "An empty level within 1.2 eV of the vacuum is left out.", "r²SCAN+rVV10": {"free_adsorbate": {"highest_filled": -9.43, "lowest_empty": -1.61}}}, "runs_below": "They are those on the slab with its adsorbate, and any that ran out of memory. The references' had like inputs, and are left out with their warnings. The first steps were stopped after six on purpose, which the DFT code can call a failure.", "run_times": ["relaxations with a learned potential, and not DFT (66 atoms): 13 s on one shared H100.", "search for poses with the learned potential PET-MAD-S 1.6.0 and D3 (66 atoms): 424 s on 16 vCPUs (AMD EPYC).", "r²SCAN+rVV10 first steps from several poses in the DFT code, 3 runs (66 atoms): 392 to 1,342 s each on 8 vCPUs (Intel Xeon).", "r²SCAN+rVV10 relaxation, 3 runs (66 atoms): 137 to 723 s each on 8 vCPUs (Intel Xeon).", "r²SCAN+rVV10 forces at displaced structures, for vibrations, in the DFT code, 2 runs (66 atoms): 514 to 1,298 s each on 8 vCPUs (AMD EPYC, Intel Xeon).", "r²SCAN+rVV10 single point, 4 runs (66 atoms): 573 to 901 s each on 8 vCPUs (Intel Xeon).", "rev-vdW-DF2 relaxation (66 atoms): 146 s on 8 vCPUs (AMD EPYC).", "rev-vdW-DF2 single point (66 atoms): 97 s on 8 vCPUs (AMD EPYC).", "vdW-DF2 relaxation (66 atoms): 319 s on 8 vCPUs (Intel Xeon).", "vdW-DF2 single point (66 atoms): 179 s on 8 vCPUs (Intel Xeon).", "RPBE relaxation (66 atoms): 66 s on 8 vCPUs (AMD EPYC).", "RPBE single point (66 atoms): 139 s on 8 vCPUs (Intel Xeon)."]}